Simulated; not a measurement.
{"formula": "Ba2IrAu3Sn4", "space_group": "P-4m2", "property": "Mössbauer parameters", "of": {"nucleus": "119Sn"}, "method": {"name": "r²SCAN", "program": "dft", "known_error": "In our tests its isomer shifts missed 27 measured ones by 0.12 mm/s on average, and its splittings were typically a quarter off, and too large for tin(II)."}, "notes": ["The parameters are for atoms at rest. Velocities are for the γ ray of 23.87 keV. The splitting has the sign of eQVzz, for the excited level's tabulated quadrupole moment Q of −132 mb (Stone, IAEA, INDC(NDS)-0833, 2021). A site's number counts its element's sites in the structure's order.", "The isomer shift is against CaSnO₃ or SnO₂, from the density at the nucleus by a straight line that is fitted to the measured shifts of 27 sites. How well it ranks similar crystals hasn't been tested.", "Spin–orbit coupling is left out, which can move the gradients at and beside Ir, Au and Sn. In our tests it moved some heavy elements' by next to nothing, and Bi's in Bi₂Se₃ by over half."], "values": {"sites": {"Sn1": {"isomer_shift_mm_per_s": 2.19, "quadrupole_splitting_mm_per_s": 1.22, "Vzz_1e21_V_per_m2": -14.7, "asymmetry": 0, "Vzz_axis": "along c"}, "Sn2": {"isomer_shift_mm_per_s": 2.2, "quadrupole_splitting_mm_per_s": 1.15, "Vzz_1e21_V_per_m2": -13.9, "asymmetry": 0, "Vzz_axis": "along c"}, "Sn3": {"isomer_shift_mm_per_s": 1.74, "quadrupole_splitting_mm_per_s": 0.52, "Vzz_1e21_V_per_m2": -6.05, "asymmetry": 0.53, "Vzz_axis": "at right angles to c"}}, "mean_isomer_shift_mm_per_s": 1.97}, "structure": {"cell": {"a": 4.785, "c": 11.17}, "sites": [["Ba", "2g", 0, 0.5, 0.2426], ["Ir", "1a", 0, 0, 0], ["Au", "1b", 0.5, 0.5, 0], ["Au", "2g", 0, 0.5, 0.6357], ["Sn", "1c", 0.5, 0.5, 0.5], ["Sn", "1d", 0, 0, 0.5], ["Sn", "2g", 0, 0.5, 0.8853]], "relaxed_in": "r²SCAN", "starting_structure": "a calculated one from the Alexandria database"}, "ground_state": {"method": "r²SCAN", "program": "dft", "energy_above_hull_meV_per_atom": 56, "magnetic_order": "none"}, "notes_on_the_results": {"notes": ["By Löwdin's projections, Sn1's valence shell holds 1.54 s and 2.77 p electrons, of which the p orbital along the axis of Vzz holds 1.07 electrons, and the two across it 0.85 each on average; Sn2's valence shell holds 1.54 s and 2.77 p electrons, of which the p orbital along the axis of Vzz holds 1.06 electrons, and the two across it 0.86 each on average; Sn3's valence shell holds 1.43 s and 2.88 p electrons, of which the p orbital along the axis of Vzz holds 0.93 electrons, and the two across it 0.97 each on average. These counts move charge from anions to cations, so they compare only between sites with like neighbours, and to about 0.03 electron. In our tests such counts followed large changes of a gradient, but not always those of about 10%. In a few test crystals an s electron was worth about +3.6 mm/s of shift, and a p electron −0.4."]}, "run_times": {"this_property": ["r²SCAN single point with electric field gradients, 2 runs (10 atoms): 29 s (726 k-points) and 37 s (1,440 k-points) on 16 vCPUs (Intel Xeon).", "r²SCAN single point (10 atoms, 384 k-points): 66 s on 4 vCPUs (Intel Xeon).", "Together these used 22 vCPU-minutes."]}}